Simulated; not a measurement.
{"formula": "RbPbCrF6", "space_group": "P3", "property": "band gap", "method": {"name": "HSE06, without phonons or spin–orbit coupling, but for the values that name the coupling", "program": "dft", "known_error": "In our tests on 44 magnetic insulators of 3d metals, HSE06 missed the measured gap, mostly an edge of absorption, by 0.7 eV on average, and was usually too wide."}, "notes": ["The least direct gap is taken within one spin.", "HSE06's band edges were sought on its k-mesh, at points where the ground state's bands lie at or near their edges, and where its own levels pointed to a narrower gap. So a place that symmetry doesn't fix is usually taken from those bands, and is only rough.", "Excitations within a partly filled d shell can absorb light far below this gap.", "That is with the moments along c, and is only an estimate, since a magnet's band edges may be other states in the two methods.", "Coordinates of k are in the reciprocal axes of the conventional cell.", "The remaining notes are on the crystal's structure and ground state.", "r²SCAN+U can choose the wrong magnetic order, or give one to a crystal that really has none."], "caution": "The crystal's structure or ground state is in some doubt; see the notes after the results.", "values": {"band_gap_eV": 5.45, "gap_type": "indirect", "valence_top_at": "near k = (0.33, 0.33, 0.18)", "conduction_bottom_at": "L", "least_direct_gap_eV": 5.55, "least_direct_gap_at": "L", "band_gap_with_spin_orbit_eV": 5.23, "sizes_of_the_largest_moments_within_atomic_spheres_μB": {"Cr": 2.41}}, "structure": {"cell": {"a": 5.722, "c": 4.871}, "sites": [["Rb", "1a", 0, 0, 0], ["Pb", "1b", "1/3", "2/3", 0.4849], ["Cr", "1c", "2/3", "1/3", 0.3353], ["F", "3d", 0.3487, 0.1429, 0.5472], ["F", "3d", 0.481, 0.481, 0.1286]], "relaxed_in": "r²SCAN+U (U = 1 eV on Cr)", "starting_structure": "a calculated one from the Alexandria database"}, "ground_state": {"method": "r²SCAN+U", "program": "dft", "energy_above_hull_meV_per_atom": 18, "band_gap_eV": 3.89, "band_gap_with_spin_orbit_eV": 3.66, "magnetic_order": "ferromagnetic", "kind_of_order_is_decided_in_this_method": false}, "notes_on_the_results": {"notes": ["Both edges belong to the majority spin.", "The gap with spin–orbit coupling is HSE06's, less the 0.22 eV that the coupling takes from the gap in r²SCAN+U on this structure.", "The remaining notes are on the crystal's structure and ground state.", "The magnetic order is undecided, since the lowest states are too close to rank with confidence.", "The gap depends on the order: in r²SCAN+U and on the same k-points, another state, with opposed spins and no net moment, has a gap that is 0.14 eV wider."]}, "run_times": {"this_property": ["HSE06 single point with band energies (9 atoms, 4×4×4 k-mesh, bands at 1 k-point, spin-polarised): 32 s on 16 vCPUs (Intel Xeon)."]}}